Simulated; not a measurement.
{"series": "Al in place of the X (X is the site's own atom), at the dangling bond that H114 leaves in a stack of HfO₂/SiO₂ on Si(001), and in stacks of the same bonding, by the channel's share of Ge", "what_changes": "the channel's share of Ge", "about": "These values are gathered from the members' own records, and the series may have further members that aren't given here. A pair of members is compared in the methods that have both. The methods disagree on it if two put it in opposite orders, each by more than any stated margin, and it's otherwise too close to tell if one is within that margin. Signs are counted likewise. A percentage is null where the mean size is within the margin. Agreement between methods doesn't show that they're right.", "quantities": [{"quantity": "the energy that passivation takes up, in eV, with atoms exchanged with their elements and the Fermi level at mid-gap in the material that each member names", "methods_and_checks": [{"for": ["0%: a dangling bond on Si, backed by two Si and one O, with Si"], "about": "Plane-wave PAW DFT, with waves that fade out about a cutoff of 510 eV and end at 561, the one k-point (¼, ¼, ¼) and 0.01 eV of Gaussian smearing. The meta-GGA r²SCAN and the screened hybrid HSE06 each relaxed all the atoms, at a fixed lattice. The learned potential PET-MAD proposed the forms. Each defect is in its lowest held charge, and a group such as OH is whole unless a note says otherwise. A layer's band edges are calculated apart, in the same functional on a k-mesh, and lined up by the potential at its inner atoms. They are the bulk material's, and lack a thin layer's confinement, though a monolayer's are those of the lone sheet. A crystal's have r²SCAN's shift from spin–orbit coupling, which nothing else has, and a glass's lie in the tails of its bands. Against 10 measured activation energies of H₂'s reaction with dangling bonds and of the H's loss, with zero-point terms, HSE06 was 0.35 eV off on average (16% of their size). That missed our marks, but beat predicting no change between like cases. The others' mean misses were: HISS 0.36 eV (17%), r²SCAN 0.39 eV (18%). At the Si and Ge of a channel, its barriers counted from H₂ in the gas were on average 0.33 eV too low (21%), and its energies to free an H atom 0.48 eV too high (18%). Some of the measured barriers count from H₂ dissolved in the oxide, which could move that first error by 0.1 eV (6%) either way. Those are all in Si, SiGe, SiC or SiO₂, and no other material's, passivant's or step's energy was checked. r²SCAN's anharmonic X–H stretches were on average 2.6% from 12 measured ones, some of them on free surfaces. That failed our check, as it did no better between like cases than predicting no change. Against 10 measured levels of dangling bonds at Si and SiC under SiO₂, HSE06 was 0.58 eV off on average (28% of the gap). That failed our check, as it did no better between like cases than predicting no change. On Si its +1/0 levels were on average 0.31 eV too low (28%), and its 0/−1 levels 0.13 eV too high (12%). On SiC those of a C adatom over a second-layer C, which may not be the measured centre, were 2.01 eV too high (62%). Against 46 measured levels of main-group defects in bulk crystals, placed in the middle of such stacks' channels, HSE06 gave a value for 43, and was 0.13 eV off on average (7% of the gap). That missed our marks, but beat predicting no change between like cases. Against 24 measured levels of transition metals placed likewise, HSE06 was 0.18 eV off on average (13% of the gap). That passed our check. Against 9 measured levels in insulators, which are less surely assigned, HSE06 gave a value for 7, and was 0.54 eV off on average (8% of the insulator's calculated gap), mostly too low. That missed our marks, but beat predicting no change between like cases. Against 36 measured valence offsets at insulators, HSE06 was 0.73 eV off on average (36% of their size), mostly too low. That missed our marks, but beat predicting no change between like cases. HSE06's isotropic hyperfine couplings were a median of 22% from 9 measured ones. That missed our marks, but beat predicting no change between like cases. For HfO₂/SiO₂ on Si(001), the HSE06 barrier for holes from Si into amorphous SiO₂, as a mean over its interfaces, is 0.61 eV (14%) under the median of 4 laboratories' measurements. For HfO₂/SiO₂ on Si(001), the HSE06 barrier for holes from amorphous HfO₂ into amorphous SiO₂, as a mean over its interfaces, is 0.54 eV (53%) under the median of 2 laboratories' measurements. For HfO₂/SiO₂ on Si(001), the HSE06 barrier for electrons from the valence edge of Si into amorphous SiO₂, as a mean over its interfaces, is 0.63 eV (15%) under the median of 2 laboratories' measurements. "}, {"for": ["25%: a dangling bond on Si, backed by two Ge and one O, with Si₀.₇₅Ge₀.₂₅"], "about": "Plane-wave PAW DFT, with waves that fade out about a cutoff of 510 eV and end at 561, the one k-point (¼, ¼, ¼) and 0.01 eV of Gaussian smearing. The meta-GGA r²SCAN and the screened hybrid HSE06 each relaxed all the atoms, at a fixed lattice. The learned potential PET-MAD proposed the forms. Each defect is in its lowest held charge, and a group such as OH is whole unless a note says otherwise. A layer's band edges are calculated apart, in the same functional on a k-mesh, and lined up by the potential at its inner atoms. They are the bulk material's, and lack a thin layer's confinement, though a monolayer's are those of the lone sheet. A crystal's have r²SCAN's shift from spin–orbit coupling, which nothing else has, and a glass's lie in the tails of its bands. Against 10 measured activation energies of H₂'s reaction with dangling bonds and of the H's loss, with zero-point terms, HSE06 was 0.35 eV off on average (16% of their size). That missed our marks, but beat predicting no change between like cases. The others' mean misses were: HISS 0.36 eV (17%), r²SCAN 0.39 eV (18%). At the Si and Ge of a channel, its barriers counted from H₂ in the gas were on average 0.33 eV too low (21%), and its energies to free an H atom 0.48 eV too high (18%). Some of the measured barriers count from H₂ dissolved in the oxide, which could move that first error by 0.1 eV (6%) either way. Those are all in Si, SiGe, SiC or SiO₂, and no other material's, passivant's or step's energy was checked. r²SCAN's anharmonic X–H stretches were on average 2.6% from 12 measured ones, some of them on free surfaces. That failed our check, as it did no better between like cases than predicting no change. Against 10 measured levels of dangling bonds at Si and SiC under SiO₂, HSE06 was 0.58 eV off on average (28% of the gap). That failed our check, as it did no better between like cases than predicting no change. On Si its +1/0 levels were on average 0.31 eV too low (28%), and its 0/−1 levels 0.13 eV too high (12%). On SiC those of a C adatom over a second-layer C, which may not be the measured centre, were 2.01 eV too high (62%). Against 46 measured levels of main-group defects in bulk crystals, placed in the middle of such stacks' channels, HSE06 gave a value for 43, and was 0.13 eV off on average (7% of the gap). That missed our marks, but beat predicting no change between like cases. Against 24 measured levels of transition metals placed likewise, HSE06 was 0.18 eV off on average (13% of the gap). That passed our check. Against 9 measured levels in insulators, which are less surely assigned, HSE06 gave a value for 7, and was 0.54 eV off on average (8% of the insulator's calculated gap), mostly too low. That missed our marks, but beat predicting no change between like cases. Against 36 measured valence offsets at insulators, HSE06 was 0.73 eV off on average (36% of their size), mostly too low. That missed our marks, but beat predicting no change between like cases. HSE06's isotropic hyperfine couplings were a median of 22% from 9 measured ones. That missed our marks, but beat predicting no change between like cases. For HfO₂/SiO₂ on Si₀.₇₅Ge₀.₂₅(001), the HSE06 barrier for holes from amorphous HfO₂ into amorphous SiO₂, as a mean over its interfaces, is 0.54 eV (53%) under the median of 2 laboratories' measurements. "}], "members": [{"member": "0%: a dangling bond on Si, backed by two Si and one O, with Si", "HSE06": -0.7, "HISS": -0.76, "r²SCAN": -0.65}, {"member": "25%: a dangling bond on Si, backed by two Ge and one O, with Si₀.₇₅Ge₀.₂₅", "HSE06": -0.72, "HISS": -0.81, "r²SCAN": -0.71}], "agreement": {"margin": 0.05, "all methods": {"on_each_member's_sign": {"agree": 2, "disagree": 0}, "on_each_pair's_order": {"agree": 0, "disagree": 0, "too_close_to_tell": 1}}, "HISS against HSE06": {"on_each_member's_sign": {"agree": 2, "disagree": 0}, "on_each_pair's_order": {"agree": 0, "disagree": 0, "too_close_to_tell": 1}, "mean_difference": -0.075, "mean_absolute_difference_as_percent_of_the_mean_size": 10.6, "mean_absolute_difference_in_changes_between_members_as_percent_of_their_mean_size": null}, "r²SCAN against HSE06": {"on_each_member's_sign": {"agree": 2, "disagree": 0}, "on_each_pair's_order": {"agree": 0, "disagree": 0, "too_close_to_tell": 1}, "mean_difference": 0.03, "mean_absolute_difference_as_percent_of_the_mean_size": 4.2, "mean_absolute_difference_in_changes_between_members_as_percent_of_their_mean_size": null}}}]}